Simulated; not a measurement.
{"formula": "MgPd2PtO6", "space_group": "Cmmm", "property": "point defect", "of": {"defect": "Pt on Mg's site"}, "method": {"name": "HSE06 supercell at one k-point, with the atoms held where r²SCAN left them after a search in PBEsol, and corrected for its size", "program": "VASP 6.6.1, with our DFT code for the band gap and the permittivities, our DFT code for the step to the valence-band top, and pydefect 0.10.1 for the correction", "known_error": "This sort of defect wasn't checked systematically, but donors' levels deeper than 0.1 eV were 0.3 eV from measured ones on average, and anion vacancies' 0.5 eV; those tests had no host whose gap r²SCAN closes. Any check of this hybrid's levels against measurement, here or in the notes, used r²SCAN's step from the supercell's highest filled level to the valence-band top. None was repeated with the hybrid's own step, which is used here. That step is calculated in our DFT code, and is taken to be the same in VASP."}, "notes": ["Charges from +2 to −2 were calculated, in a supercell of 80 atoms whose images lie 9.5 Å apart. There, at one mean-value k-point, away from Γ, VASP relaxed 15 defect structures with PBEsol, and then, with r²SCAN, the best at each charge that the defect held. A relaxation stops, often at its first step in the second functional, once it is predicted to gain under 4 meV more in the first or 8 meV in the second, and that gain is counted. One that runs out of steps may have up to 50 meV left. The size correction (after Kumagai and Oba) uses a static permittivity of 18 to 28 by axis, from our DFT code's perturbation theory with r²SCAN. That functional gives this crystal a direct gap of only 0.07 eV, so the permittivity is a rough one, from a coarse k-mesh that avoids the points of high symmetry.", "Each charge's spin was chosen at a k-point that splits degenerate levels, and in PBEsol unless another came close there, so a higher one may be the true one. An electron that might trap itself beside it wasn't sought. Only the nearest neighbours are listed, so longer bonds may be left out."], "caution": "Some of these results are doubtful; see the notes after them.", "structure": {"cell": {"a": 7.094, "b": 9.887, "c": 3.153}, "sites": [["Mg", "2a", 0, 0, 0], ["Pd", "4f", 0.25, 0.25, 0.5], ["Pt", "2b", 0.5, 0, 0], ["O", "4j", 0, 0.149, 0.5], ["O", "8p", 0.2101, 0.3737, 0]], "relaxed_in": "r²SCAN", "starting_structure": "a calculated one from the Open Quantum Materials Database"}, "values": {"host_band_gap_eV": 0.49, "stable_charges": [1, 0], "transition_levels": [{"charges": "+1/0", "above_valence_band_eV": null, "below_conduction_band_eV": null}]}, "ground_state": {"method": "r²SCAN", "program": "our DFT code", "energy_above_hull_meV_per_atom": 39, "magnetic_order": "none"}, "notes_on_the_results": {"notes": ["VASP then ran HSE06 on three of the defect's structures and on the perfect cell, with the atoms held. Those are the states that were stable in r²SCAN or might become so, with any other spin that lay lowest in PBEsol but that neither of the two could hold, and the hybrid hasn't tested any other charge. The valence-band top is the perfect cell's highest level, moved by HSE06's own step from its k-point to the true top, and the gap of 0.5 eV is HSE06's by our DFT code. Spin–orbit coupling is left out, and may narrow that gap by up to a few tenths of an eV. The step from the perfect cell's highest filled level to the valence-band top is 0.76 eV, by two HSE06 runs in our DFT code on r²SCAN's structures: the perfect supercell at its one k-point, and the crystal's own cell on a k-mesh. Having only one k-point shifts that level, usually downwards through the exact exchange, and counting the step from it cancels that error.", "A carrier that is widely spread in r²SCAN isn't shown to be localised in the hybrid. In so small a cell its exchange with itself and the size correction then make its level too deep, so that isn't settled.", "As the Fermi level rises through the gap, the defect's charge goes from +1 to 0. (+1/0) isn't settled, and came out 0.24 eV above the valence-band top and 0.25 eV below the conduction-band bottom. No negative state was found to be stable in the gap.", "Counting from the valence-band top, the study from r²SCAN's energies, in the same gap, has (+1/0) at 0.47 eV. That study's figures are by VASP.", "At a charge of 0, it has 8 O at 2.06 to 2.52 Å, where Mg had 8 O at 2.16 to 2.41 Å. At a charge of +1, with one unpaired electron and 60% of the atoms' spin on one Pt, it has 8 O at 2.06 to 2.52 Å, where Mg had 8 O at 2.16 to 2.41 Å.", "Where Pt has a partly filled d or f shell, its levels are less sure, since its structures and spins come from semilocal functionals, and a hybrid too can misplace such a shell. This method has missed carriers that trap themselves on low-spin Co in its oxides, so it may miss one on Pd and Pt here, and a level near a band edge may in truth be deeper.", "The remaining notes are on the crystal's structure and ground state.", "In r²SCAN, a gap as narrow as this crystal's is often half the real one, or less.", "Spin–orbit coupling takes the ground state's density of states at the Fermi level from 0.00 to 0.06 per eV per atom."]}, "run_times": {"this_property": ["Our DFT code, r²SCAN single point, 2 runs (10 atoms): 8 s (105 k-points) and 12 s (360 k-points) on 4 vCPUs (AMD EPYC).", "Our DFT code, HSE06 single point with band energies, 2 runs (10 atoms, 150 k-points, bands at 4 k-points): 76 to 77 s each on 16 vCPUs (AMD EPYC).", "Our DFT code, HSE06 single point (10 atoms, 150 k-points): 38 s on 16 vCPUs (AMD EPYC).", "Our DFT code, r²SCAN single point with band energies (10 atoms, 189 k-points, bands at 4 k-points): 9 s on 4 vCPUs (AMD EPYC).", "Our DFT code, r²SCAN DFPT permittivity and Born charges with their ground state (10 atoms, 105 k-points): 1.7 min on 16 vCPUs (AMD EPYC).", "Our DFT code, r²SCAN DFPT Γ-point phonons with their ground state (10 atoms, 105 k-points): 9.4 min on 16 vCPUs (AMD EPYC).", "pydefect, finite-size charge corrections, 16 runs: 2 to 3 s each on 4 vCPUs, summing to 34 s.", "Our DFT code, HSE06 single point of the perfect supercell for the step to the valence-band top (80 atoms, 1 k-point): 62 s on 16 vCPUs (Intel Xeon).", "Our DFT code, HSE06 single point with band edges for the step to the valence-band top (10 atoms, 200 k-points): 57 s on 16 vCPUs (Intel Xeon).", "Its runs, timed or not, include those on the perfect crystal, and the semilocal search for the defect's structures."]}}